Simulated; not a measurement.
{"step": "CHCHCHC* + O* → CCHCHC* + OH*", "face": "Ru(10-11)", "about": "Part of a network of reactions for the thermal atomic layer deposition of Ru on itself. The slab was cut from the crystal at rev-vdW-DF2's lattice (a = 2.711, c = 4.276 Å), and is 6.5 Å thick, with its lowest 50% of atoms held. In rev-vdW-DF2 its surface energy is 10% above that of the lowest face that was tried, (0001). In rev-vdW-DF2's tests of this slab with Cl, CO and an adatom, a finer k-mesh than the energies' moved an energy of adsorption by up to 0.02 eV (1.0%), a wider cell (where the site was the same) by 0.008 eV (0.4%), and more held layers by 0.09 eV (4.8%), where the percentages are of those energies' mean size.", "method": "Plane-wave PAW DFT in our DFT code. rev-vdW-DF2 made the structures and vibrations, from starts that learned potentials proposed, and r²SCAN+rVV10, optB88-vdW and RPBE are single points on those structures. optB88-vdW is close kin to rev-vdW-DF2, so their agreement shows little, and RPBE has no dispersion, so it binds large fragments too weakly. A star marks what is adsorbed. Each fragment is alone in its cell on a clean face, where a film that grows is crowded and rough. Energies are electronic, with no zero-point energy unless they say so. The slab is Ru56, with its lowest 28 atoms held, in a cell of 0.93 nm² by 22.5 Å, with a dipole correction. Its k-mesh is 2×2 shifted for structures and 3×3 for energies, which are extrapolated from a Gaussian smearing of 0.2 eV. Each energy had a search for lower electronic states. rev-vdW-DF2's also tested for a magnet, and the other methods have spin only where it found one. Wavenumbers are with the slab held still, so by the reduced mass the stretch of a bond to one of its atoms is too low, by up to about half where that atom is much the lighter. Reactants and products are each at their lowest found, and apart, from runs that aren't among those timed here. Atoms count as bonded within 1.22 times the sum of their covalent radii plus 0.1 Å, and hollows of different stacking aren't told apart.", "search": "The learned potential PET-MAD began 18 scans and 40 guesses with the bonds half made, and refined the lowest, which it also tried at 24 other places. Another learned potential climbed from 32 copies of the lowest tops. DFT tried 2 of the lowest paths, and a lower one may exist. Moves between sites and conformers are taken to be faster than the step. One calculator jumped between all these structures, which is the likely cause of any warning on its trajectory's energy.", "known_errors": ["Against 15 barriers of small molecules on Ru, Rh, Ir and NiAl, derived from measurements (three are those of functionals that match molecular beams, one of them RPBE), the mean absolute error was 0.41 eV (46% of the mean size) in rev-vdW-DF2, 0.50 (55%) in r²SCAN+rVV10, 0.35 (39%) in optB88-vdW and 0.16 (18%) in RPBE. On average rev-vdW-DF2 put the 7 from the gas 0.56 eV (77%) too low, the 5 splittings on the surface 0.29 eV (31%) too low and the 3 recombinations 0.28 eV (22%) too high. In rev-vdW-DF2, 29 differences between them of over 0.2 eV (0.87 on average) were 58% off, and 86% had the right sign. So rev-vdW-DF2 missed our pass mark (0.2 eV and 25%, with differences under 50% off and 85% right in sign). RPBE met it. Trends between faces are barely tested. No measured case had a halogen, a precursor or a large ligand, or was on Mo or a silicide.", "A random 162 steps were searched again on PET-MAD alone, about three times as hard and from another seed. In rev-vdW-DF2 its top was over 0.1 eV lower (about 14% of a typical barrier) in 24, and that much higher in 11. Only 10 of the lower ones were converged saddles that lead to the products, and those were at most 0.5 eV lower.", "As a test of the program alone, VASP made r²SCAN+rVV10 single points on the same structures for 1099 steps of smaller fragments without spin. Its barriers differed from our DFT code's by a mean 0.004 eV (0.6% of their mean size), and by at most 0.03."], "outcome": "The top is a saddle that was converged on DFT's forces, with a negative curvature along its mode. DFT relaxations from its two sides gave the structures before and after it. Those could stop at 0.05 eV/Å, so either may be a shelf and no true minimum.", "top_above_the_reactants_eV": {"rev-vdW-DF2": 1.41, "r²SCAN+rVV10": 1.48, "optB88-vdW": 1.46, "RPBE": 1.46, "range": "0.07 eV, 5% of their mean size (0.07 eV without RPBE)"}, "reaction_energy_eV": {"rev-vdW-DF2": 0.15, "r²SCAN+rVV10": 0.08, "optB88-vdW": 0.18, "RPBE": 0.22, "range": "0.14 eV, 89% of their mean size (0.10 eV without RPBE)", "signs": "agree"}, "rates": {"about": "By transition-state theory, at kT/h over the highest in free energy of the top and the two sides, with no tunnelling, diffusion or count of equivalent paths. Where two fragments meet, a constant is per site, and is to be multiplied by both coverages. The adsorbate's atoms vibrate harmonically on a rigid slab, with imaginary modes and those under 50 cm⁻¹ raised to that, which understates the entropy of what is loosely bound.", "°C": [200, 300, 400], "forward": {"rev-vdW-DF2_zero_point_change_to_the_top_eV": -0.13, "rev-vdW-DF2_prefactor_over_the_top_at_300_°C_per_s": "1.1e+13", "log10_rate_constant_per_s": {"rev-vdW-DF2": [-0.7, 1.8, 3.5], "r²SCAN+rVV10": [-1.4, 1.2, 3.0], "optB88-vdW": [-1.2, 1.3, 3.1], "RPBE": [-1.1, 1.4, 3.2], "range": [0.7, 0.6, 0.5], "range_without_RPBE": [0.7, 0.6, 0.5]}}, "backward": {"rev-vdW-DF2_zero_point_change_to_the_top_eV": -0.15, "rev-vdW-DF2_prefactor_over_the_top_at_300_°C_per_s": "5.1e+12", "log10_rate_constant_per_s": {"rev-vdW-DF2": [0.9, 2.9, 4.4], "r²SCAN+rVV10": [-0.6, 1.7, 3.4], "optB88-vdW": [0.6, 2.7, 4.2], "RPBE": [1.1, 3.1, 4.6], "range": [1.7, 1.4, 1.2], "range_without_RPBE": [1.5, 1.2, 1.0]}}}, "in_rev-vdW-DF2": {"apart": {"CHCHCHC*": "C to 4 Ru; C to 1 Ru (×2); C to 3 Ru", "O*": "O to 3 Ru", "CCHCHC*": "C to 4 Ru (×2); C to 1 Ru (×2)", "OH*": "O to 3 Ru"}, "along_the_path": {"before": {"eV_against_the_top_on_the_structures_mesh": -1.13, "parting_C6–H7_Å": 1.11, "forming_H7–O8_Å": 2.39, "bonded": "C to 4 Ru; C to 1 Ru (×2); C to 3 Ru; O to 3 Ru"}, "top": {"eV_against_the_top_on_the_structures_mesh": 0.0, "parting_C6–H7_Å": 1.48, "forming_H7–O8_Å": 1.29, "bonded": "C to 4 Ru; C to 1 Ru (×2); C to 3 Ru; H to 1 Ru; O to 3 Ru"}, "after": {"eV_against_the_top_on_the_structures_mesh": -0.78, "parting_C6–H7_Å": 2.77, "forming_H7–O8_Å": 0.98, "bonded": "C to 4 Ru; C to 1 Ru (×2); C to 3 Ru; O to 2 Ru"}}, "at_the_top": {"bonds_to_the_slab_Å": {"C1–Ru(s)": [2.11, 2.16, 2.17, 2.17], "C2–Ru(s)": [2.27], "C4–Ru(s)": [2.37], "C6–Ru(s)": [2.01, 2.13, 2.15], "H7–Ru(s)": [1.95], "O8–Ru(s)": [2.04, 2.17, 2.18]}, "own_bonds_Å": {"C1–C2": 1.45, "C2–H3": 1.09, "C2–C4": 1.46, "C4–H5": 1.1, "C4–C6": 1.43}, "bader_charge_e": -1.68, "bader_charges_e": {"C1": -0.56, "C2": -0.08, "H3": 0.06, "C4": -0.07, "H5": 0.06, "C6": -0.57, "H7": 0.4, "O8": -0.92}, "work_function_eV": {"clean": 5.2, "with_it": 4.82}, "d_band_centre_of_the_bonded_atoms_when_clean_eV": -1.38, "largest_move_of_a_slab_atom_Å": 0.12, "wavenumbers_cm-1": "1661i 206 221 260 303 311 362 409 440 480 496 536 714 761 836 846 966 1086 1151 1247 1322 1371 3025 3041", "structure_Å": "C1 0.00 0.00 0.87; C2 0.93 -0.50 1.87; H3 0.65 -1.28 2.59; C4 2.17 0.24 2.10; H5 2.79 0.01 2.97; C6 2.34 1.42 1.31; H7 2.42 2.84 1.71; O8 2.37 4.09 1.39; Ru(s) 1.18 1.38 -0.32; Ru(s) 1.20 -1.35 -0.22; Ru(s) -1.46 1.38 0.04; Ru(s) -1.47 -1.34 0.03; Ru(s) 3.44 0.02 0.11; Ru(s) 3.45 2.74 0.06; Ru(s) 1.18 4.11 -0.27; Ru(s) 3.41 5.44 0.04"}}, "run_times": ["a search for a fragment's poses with the learned potential PET-MAD (63 atoms): 376 s on 16 vCPUs (AMD EPYC).", "a search for a step's saddles with the learned potential PET-MAD (64 atoms): 1,197 s on 16 vCPUs (AMD EPYC).", "rev-vdW-DF2 search for a saddle and its ends in our DFT code, with the learned potential PET-MAD choosing the steps (64 atoms): 744 s on 16 vCPUs (AMD EPYC).", "rev-vdW-DF2 relaxation of a slab in our DFT code (56 atoms): 27 s on 16 vCPUs (AMD EPYC).", "rev-vdW-DF2 single point on a slab in our DFT code, with a search for lower electronic states, 3 runs (56 to 64 atoms): 19 to 333 s each on 16 vCPUs (AMD EPYC, Intel Xeon).", "r²SCAN+rVV10 single point on a slab in our DFT code, with a search for lower electronic states, 2 runs (56 to 64 atoms): 134 s each on 16 vCPUs (AMD EPYC).", "optB88-vdW single point on a slab in our DFT code, with a search for lower electronic states, 2 runs (56 to 64 atoms): 45 to 48 s each on 16 vCPUs (AMD EPYC, Intel Xeon).", "RPBE single point on a slab in our DFT code, with a search for lower electronic states, 2 runs (56 to 64 atoms): 30 to 65 s each on 16 vCPUs (AMD EPYC, Intel Xeon).", "searches for saddles and their ends with a learned potential, and not DFT (64 atoms): 14 s on one shared H100.", "rev-vdW-DF2 force constants of an adsorbate by finite differences in our DFT code, 2 runs (64 atoms): 243 to 312 s each on 16 vCPUs (AMD EPYC)."]}